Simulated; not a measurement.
{"fragment": "Mo(PhEt)2", "formula": "MoC16H20", "abbreviations": {"PhEt": "ethylbenzene, C8H10"}, "face": "Mo(321)", "about": "Part of a network of reactions for the thermal atomic layer deposition of Mo on itself. The slab was cut from the crystal at rev-vdW-DF2's lattice (a = 3.149 Å), and is 8.2 Å thick, with its lowest 45% of atoms held. It has narrow (110) terraces, between close-packed steps. In rev-vdW-DF2's tests of this slab with Cl, CO and an adatom, a finer k-mesh than the energies' moved an energy of adsorption by up to 0.02 eV (0.9%), a wider cell (where the site was the same) by 0.010 eV (0.5%), and more held layers by 0.007 eV (0.4%), where the percentages are of those energies' mean size.", "method": "Plane-wave PAW DFT. rev-vdW-DF2 made the structures and vibrations, from starts that learned potentials proposed, and r²SCAN+rVV10, optB88-vdW and RPBE are single points on those structures. optB88-vdW is close kin to rev-vdW-DF2, so their agreement shows little, and RPBE has no dispersion, so it binds large fragments too weakly. A star marks what is adsorbed. Each fragment is alone in its cell on a clean face, where a film that grows is crowded and rough. Energies are electronic, with no zero-point energy unless they say so. The slab is Mo99, with its lowest 45 atoms held, in a cell of 1.67 nm² by 27.5 Å, with a dipole correction. Its k-mesh is 2×2 shifted for structures and 2×2 shifted for energies, which are extrapolated from a Gaussian smearing of 0.2 eV. Each energy had a search for lower electronic states. rev-vdW-DF2's also tested for a magnet, and the other methods have spin only where it found one. Free molecules and solids were relaxed in rev-vdW-DF2 too, in cells and meshes of their own, and each method has one cutoff for them and the slab. Atoms count as bonded within 1.22 times the sum of their covalent radii plus 0.1 Å, and hollows of different stacking aren't told apart. Wavenumbers are with the slab held still, so by the reduced mass the stretch of a bond to one of its atoms is too low, by up to about half where that atom is much the lighter.", "search": "The learned potential PET-MAD relaxed 112 starts, which were made by bringing the free molecule down onto the face, and as that could put its centre on the slab, 24 more that were docked. It then tried 96 changes to the lowest. Another learned potential relaxed 144 more starts. DFT relaxed 4 of the proposed structures.", "known_errors": ["Against 9 binding energies of H, O and small molecules on Ru, Rh and Ir, derived from measurements, the mean absolute error was 0.33 eV (29% of the mean size) in rev-vdW-DF2, 0.49 (43%) in r²SCAN+rVV10, 0.33 (29%) in optB88-vdW and 0.29 (25%) in RPBE. In rev-vdW-DF2, all of them were too strong. RPBE's error is mostly that of NH₃ and two alkanes, which it binds too weakly or not at all. In rev-vdW-DF2, 7 differences between them of over 0.2 eV (0.61 on average) were 25% off, and 100% had the right sign. So rev-vdW-DF2 missed our pass mark (0.2 eV and 25%, with differences under 50% off and 85% right in sign). Trends between faces are barely tested. No measured case had a halogen, a precursor or a large ligand, or was on Mo or a compound.", "In all 26 whole reactions that were checked against tabulated enthalpies (of metal halides, carbonyls and RuO₄), all four methods put the way from the gaseous precursor to the film too far uphill, by a mean 1.6 to 1.9 eV a molecule (47% to 57% of the mean size). Their spread doesn't show this error, and how it's shared among the steps is unknown.", "A random 75 early fragments were searched again, about three times as hard and from another seed. In rev-vdW-DF2 that found a state over 0.1 eV lower (3% of a mean formation energy) in 6 of them, by at most 0.8 eV. The larger ones among them had had about 50 to 65 starts on PET-MAD, where later ones have 112."], "first_starts_that_became_something_else_on_PET-MAD": {"Mo(cyclo[C(CH2CH3)CHCCHCHCH])(PhEt)* + H*": 1, "Mo(cyclo[C(CH2CH3)CHCHCCHCH])(PhEt)* + H*": 1}, "adsorption_energy_eV": {"reaction": "Mo(PhEt)2(g) → Mo(PhEt)2*", "rev-vdW-DF2": -5.75, "r²SCAN+rVV10": -6.38, "optB88-vdW": -5.53, "RPBE": -2.89, "range": "3.49 eV, 68% of their mean size (0.85 eV without RPBE)", "signs": "agree"}, "formation_energy_eV": {"reaction": "Mo(solid) + 16 CH4(g) → Mo(PhEt)2* + 22 H2(g)", "rev-vdW-DF2": 10.59, "r²SCAN+rVV10": 12.1, "optB88-vdW": 10.73, "RPBE": 15.92, "range": "5.33 eV, 43% of their mean size (1.51 eV without RPBE)", "signs": "agree"}, "desorption": {"about": "Whole, by detailed balance with an ideal gas, assuming that every collision sticks with no barrier, on 15 sites a nm². It may react sooner. The adsorbate's atoms vibrate harmonically on a rigid slab, with imaginary modes and those under 50 cm⁻¹ raised to that, which understates the entropy of what is loosely bound.", "°C": [200, 300, 400], "rev-vdW-DF2_zero_point_change_on_adsorbing_eV": -0.2, "free_energy_of_adsorption_at_10_Pa_eV": {"rev-vdW-DF2": [-4.49, -4.21, -3.93], "r²SCAN+rVV10": [-5.12, -4.83, -4.55], "optB88-vdW": [-4.28, -3.99, -3.71], "RPBE": [-1.63, -1.34, -1.06]}, "log10_rate_constant_per_s": {"rev-vdW-DF2": [-44.2, -33.4, -25.8], "r²SCAN+rVV10": [-50.9, -38.9, -30.5], "optB88-vdW": [-41.9, -31.4, -24.2], "RPBE": [-13.7, -8.2, -4.4], "range": [37.2, 30.7, 26.1], "range_without_RPBE": [9.0, 7.5, 6.3]}}, "in_rev-vdW-DF2": {"bonded": "Mo to 6 Mo; C to 1 Mo (×4); C to 2 Mo (×5); H to 1 Mo", "bonds_to_the_slab_Å": {"Mo1–Mo(s)": [2.58, 2.67, 2.68, 2.88, 3.11, 3.12], "C9–Mo(s)": [2.22], "C10–Mo(s)": [2.4, 2.44], "C12–Mo(s)": [2.39, 2.53], "C14–Mo(s)": [2.4, 2.52], "C16–Mo(s)": [2.19], "C18–Mo(s)": [2.4, 2.65], "C30–Mo(s)": [2.27, 2.43], "H31–Mo(s)": [2.17], "C32–Mo(s)": [2.22], "C34–Mo(s)": [2.59]}, "own_bonds_Å": {"C2–C6": 1.54, "C6–C9": 1.51, "C9–C10": 1.45, "C10–C12": 1.48, "C12–C14": 1.48, "Mo1–C16": 2.69, "C14–C16": 1.47, "C9–C18": 1.44, "C16–C18": 1.48, "C20–C24": 1.54, "Mo1–C27": 2.3, "C24–C27": 1.51, "Mo1–C28": 2.56, "C27–C28": 1.42, "C28–C30": 1.47, "C30–C32": 1.45, "C32–C34": 1.43, "Mo1–C36": 2.31, "C27–C36": 1.43, "C34–C36": 1.45}, "bader_charge_e": -1.64, "bader_charges_e": {"Mo1": 0.39, "C2": 0.03, "C6": 0.07, "C9": -0.14, "C10": -0.27, "C12": -0.24, "C14": -0.23, "C16": -0.25, "C18": -0.23, "C20": 0.03, "C24": 0.06, "C27": -0.12, "C28": -0.12, "C30": -0.29, "C32": -0.17, "C34": -0.15, "C36": -0.18}, "work_function_eV": {"clean": 4.46, "with_it": 3.69}, "d_band_centre_of_the_bonded_atoms_when_clean_eV": -0.18, "largest_move_of_a_slab_atom_Å": 0.2, "wavenumbers_cm-1": "42 57 64 74 83 98 105 109 118 126 136 165 169 191 203 213 220 222 264 278 309 344 345 362 383 412 449 469 475 520 541 543 560 608 632 676 683 726 739 745 767 771 775 797 816 838 840 851 872 886 916 921 934 939 947 966 993 1015 1018 1033 1041 1046 1063 1083 1102 1127 1161 1195 1224 1227 1233 1249 1273 1280 1291 1297 1314 1345 1352 1357 1359 1360 1373 1415 1426 1428 1439 1442 1443 1451 1454 2636 2777 2838 2914 2923 2939 2940 2941 2952 2957 3006 3010 3012 3013 3014 3021 3032 3053 3069 3096", "poses_and_their_eV_above_it_on_the_structures_mesh": [["Mo to 6 Mo; C to 1 Mo (×4); C to 2 Mo (×5); H to 1 Mo", 0.0], ["Mo to 6 Mo; C to 1 Mo (×4); C to 2 Mo (×5)", 0.0], ["Mo to 6 Mo; C to 1 Mo (×8); C to 2 Mo (×2); C to 3 Mo", 0.28], ["Mo to 6 Mo; C to 1 Mo (×4); C to 2 Mo (×3); H to 1 Mo", 1.02]], "structure_Å": "Mo1 0.00 0.00 0.87; C2 -4.41 3.38 4.57; H3 -3.39 3.04 4.82; H4 -5.11 2.59 4.89; H5 -4.62 4.29 5.15; C6 -4.54 3.65 3.06; H7 -5.55 4.02 2.83; H8 -3.85 4.46 2.77; C9 -4.25 2.41 2.25; C10 -5.30 1.44 2.01; H11 -6.24 1.62 2.56; C12 -4.98 0.05 1.63; H13 -5.55 -0.74 2.12; C14 -3.56 -0.29 1.38; H15 -3.29 -1.33 1.58; C16 -2.49 0.69 1.61; H17 -1.67 0.32 2.28; C18 -2.91 2.09 1.84; H19 -2.12 2.78 2.21; C20 1.18 1.95 4.94; H21 1.11 1.07 5.61; H22 0.78 2.82 5.48; H23 2.25 2.13 4.75; C24 0.43 1.71 3.63; H25 0.52 2.60 2.98; H26 -0.65 1.57 3.84; C27 0.97 0.51 2.89; C28 2.15 0.60 2.12; H29 2.55 1.60 1.91; C30 3.07 -0.54 1.94; H31 4.15 -0.33 2.18; C32 2.55 -1.85 2.30; H33 3.21 -2.70 2.49; C34 1.14 -1.94 2.54; H35 0.72 -2.94 2.72; C36 0.38 -0.80 3.00; H37 -0.50 -0.97 3.62; Mo(s) -0.42 -0.84 -1.54; Mo(s) 1.97 0.60 -1.47; Mo(s) -2.37 0.76 -0.58; Mo(s) 0.00 2.20 -0.66; Mo(s) 2.07 -1.53 0.16; Mo(s) -0.27 -2.99 0.02; Mo(s) -4.43 2.59 0.05; Mo(s) -6.71 1.07 0.10; Mo(s) -4.77 -0.46 -0.70; Mo(s) -1.98 3.80 0.04; Mo(s) 4.56 -0.24 0.05"}, "notes_on_the_results": {"doubts": ["It has a ring that lies on the slab, and holds its Mo by only one carbon, so it's well on the way to splitting."]}, "run_times": ["a search for a fragment's poses with the learned potential PET-MAD (136 atoms): 2,212 s on 16 vCPUs (Intel Xeon).", "relaxations with a learned potential, and not DFT (136 atoms): 53 s on one shared H100.", "rev-vdW-DF2 relaxation of a slab, 5 runs (99 to 136 atoms): 82 to 2,953 s each on 16 vCPUs (AMD EPYC, Intel Xeon).", "rev-vdW-DF2 single point on a slab, with a search for lower electronic states, 3 runs (99 to 136 atoms): 55 to 866 s each on 16 vCPUs (AMD EPYC).", "r²SCAN+rVV10 single point on a slab, with a search for lower electronic states, 2 runs (99 to 136 atoms): 239 to 370 s each on 16 vCPUs (AMD EPYC).", "optB88-vdW single point on a slab, with a search for lower electronic states, 2 runs (99 to 136 atoms): 105 to 155 s each on 16 vCPUs (AMD EPYC, Intel Xeon).", "RPBE single point on a slab, with a search for lower electronic states, 2 runs (99 to 136 atoms): 40 to 109 s each on 16 vCPUs (AMD EPYC, Intel Xeon).", "rev-vdW-DF2 force constants of an adsorbate by finite differences in the DFT code, 7 runs (136 atoms): 1,242 to 2,083 s each on 16 vCPUs (AMD EPYC, Intel Xeon)."]}